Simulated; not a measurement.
{"formula": "PbEr2S4", "space_group": "Pnma", "property": "band gap", "method": {"name": "HSE06, without phonons or spin–orbit coupling, but for the values that name the coupling", "program": "Our DFT code (and our DFT code for the ground state's spin–orbit coupling)", "known_error": "In our tests on 56 compounds of Tl, Pb or Bi, HSE06 without spin–orbit coupling missed the measured gap by 0.5 eV on average, and was usually too wide."}, "notes": ["HSE06's band edges were sought on its k-mesh, at points where the ground state's bands lie at or near their edges, and where its own levels pointed to a narrower gap. So a place that symmetry doesn't fix is usually taken from those bands, and is only rough.", "Real 4f levels can lie within the gap, and absorb light below it.", "In our tests on 16 gaps under 4 eV, HSE06 with the coupling was 0.2 eV narrower than measured on average, and it can be 1 eV narrower in an ionic crystal.", "Coordinates of k are in the reciprocal axes of the conventional cell.", "The remaining notes are on the crystal's structure and ground state.", "Er is calculated as trivalent, with its 4f electrons held in the core, so their moment and levels are left out. Its PAW file is pslibrary's, regenerated with an added f projector that was set by agreement with VASP."], "structure": {"cell": {"a": 11.982, "b": 3.939, "c": 14.298}, "sites": [["Pb", "4c", 0.2251, 0.25, 0.163], ["Er", "4c", 0.0607, 0.25, 0.3907], ["Er", "4c", 0.0835, 0.25, 0.8994], ["S", "4c", 0.0878, 0.25, 0.5766], ["S", "4c", 0.2942, 0.25, 0.8306], ["S", "4c", 0.3734, 0.25, 0.527], ["S", "4c", 0.4827, 0.25, 0.2876]], "relaxed_in": "r²SCAN", "starting_structure": "a calculated one from the Materials Project"}, "values": {"band_gap_eV": 3.12, "gap_type": "indirect", "valence_top_at": "Γ", "conduction_bottom_at": "near k = (0.06, 0.42, 0.44)", "least_direct_gap_eV": 3.2, "least_direct_gap_at": "Γ", "band_gap_with_spin_orbit_eV": 2.68, "least_direct_gap_with_spin_orbit_eV": 2.94}, "ground_state": {"method": "r²SCAN", "program": "Our DFT code, and our DFT code for spin–orbit coupling", "energy_above_hull_meV_per_atom": 0, "band_gap_eV": 2.68, "band_gap_with_spin_orbit_eV": 2.24, "magnetic_order_without_4f_moments": "none"}, "notes_on_the_results": {"notes": ["The gap with spin–orbit coupling is HSE06's, less the 0.44 eV that the coupling takes from the gap in r²SCAN on this structure. That is only an estimate. The least direct gap with it is estimated in the same way. HSE06 itself wasn't run with the coupling, which the build that ran it can't add with 4f electrons in the core.", "The remaining notes are on the crystal's structure and ground state.", "The earlier builds can't add it with PAW files that hold 4f electrons in the core. The two runs' gaps are 2.22 eV with the coupling and 2.66 eV without it, and the gap that is given adds that change to the ground state's own."]}, "run_times": {"this_property": ["Our DFT code, HSE06 single point with band energies (28 atoms, 12 k-points, bands at 5 k-points): 5.0 min on 32 vCPUs (AMD EPYC)."]}}